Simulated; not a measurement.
{"property": "segregation of a dopant, solute or vacancy to a planar fault", "host": "Pt", "host_structure": "fcc", "fault": "intrinsic stacking fault on (1 1 1)", "guest": "Fe on a site of Pt", "series": ["Guests on sites of Pt at the intrinsic stacking fault on (1 1 1) in fcc Pt"], "definition": "A segregation energy is that of the cell with the guest at a site, less that with it at the reference, 12.6 Å from the fault's middle. A negative one means that the fault binds the guest.", "method": "r²SCAN, with plane waves and PAW, in a fixed periodic cell of 132 sites, in which the faults lie 25 Å apart and the guest 9.7 Å from its images. The learned potential PET-MAD, which knows no charge, relaxed 15 starts, with the guest or its neighbours pushed off each site. r²SCAN relaxed every atom, from each ideal site, keeping each start's symmetry. The plane waves faded out smoothly about a cutoff of 570 eV, with Gaussian smearing of 0.2 eV, and energies are taken to zero width. It was relaxed on 4×4×1 k-points, and its energy is on 7×7×2. The DFT code's search for lower electronic states ran on each final structure, on the coarser mesh, and included magnetic ones. PBEsol and RPBE repeated the main sites as single points on r²SCAN's structures, at 390 and 390 eV. The structures were scaled by 0.994 for PBEsol and 1.013 for RPBE, which brings the pure host to that functional's own volume. There is no spin–orbit coupling, and no vibration or temperature. Neighbours are listed out to 3.40 Å, or to 1.22 times the nearest one's distance if that is more.", "known_errors": "No segregation energy has been checked directly. The changes that they imply in an intrinsic fault's energy missed their check against four measured alloys of Cu and Ag, with 5 to 10% of solute: all fell, as measured, but the median error was 75% (8 mJ/m²), and the three of Cu fell too far. Wider or longer cells, or denser k-meshes, moved the energies of ten substitutional solutes in nonmagnetic elemental metals by 0.005 eV (5%) on average, and at most by 0.02. Larger cells weren't tried in compounds. A search with three times the starts and no symmetry changed one of 13 cases drawn at random, none of them an interstitial, by over 0.01 eV. That was Ni in TiN, by 0.06, which can leave its site in several directions. A metal's expansion is an estimate, corrected by the finer mesh's stress and a guessed stiffness, and can differ by 0.05 Å from its relaxed structure's.", "doubts": ["Some of these results are doubtful; see the notes after them."], "segregation_energy_on_the_site_nearest_the_fault's_middle_eV": {"r2SCAN": 0.031, "PBEsol": 0.012, "RPBE": 0.011}, "agreement": "The methods agree on the sign. They span 0.02, or 111% of their mean size.", "lowest_site_near_the_fault": {"height_ang": -3.46, "segregation_energy_eV": {"r2SCAN": -0.033, "PBEsol": -0.026, "RPBE": -0.028}}, "sites": [{"height_ang": -1.17, "segregation_energy_eV": {"r2SCAN": 0.031, "PBEsol": 0.012, "RPBE": 0.011}, "r2SCAN": {"without_the_guest": {"stacking": "hexagonal", "neighbours_ang": "6 Pt at 2.787, 3 Pt at 2.806, 3 Pt at 2.832", "bader_charge_e": -0.01}, "neighbours_ang": "6 Pt at 2.745, 6 Pt at 2.761", "move_off_the_site_ang": 0.03, "bader_charge_e": 1.06, "moment_muB": 3.52, "segregation_on_the_coarser_mesh_eV": 0.041}}, {"height_ang": -3.46, "segregation_energy_eV": {"r2SCAN": -0.033, "PBEsol": -0.026, "RPBE": -0.028}, "r2SCAN": {"without_the_guest": {"stacking": "cubic", "neighbours_ang": "3 Pt at 2.781, 6 Pt at 2.787, 3 Pt at 2.806", "bader_charge_e": 0.01}, "neighbours_ang": "3 Pt at 2.738, 9 Pt at 2.746", "move_off_the_site_ang": 0.04, "bader_charge_e": 1.07, "moment_muB": 3.52, "segregation_on_the_coarser_mesh_eV": -0.047}}, {"height_ang": -5.73, "segregation_energy_eV": {"r2SCAN": -0.031}, "r2SCAN": {"without_the_guest": {"stacking": "cubic", "neighbours_ang": "6 Pt at 2.783, 6 Pt at 2.787", "bader_charge_e": 0.0}, "neighbours_ang": "3 Pt at 2.723, 3 Pt at 2.734, 6 Pt at 2.745", "move_off_the_site_ang": 0.01, "bader_charge_e": 1.07, "moment_muB": 3.51, "segregation_on_the_coarser_mesh_eV": -0.062}}, {"height_ang": -10.28, "segregation_energy_eV": {"r2SCAN": 0.002}, "r2SCAN": {"without_the_guest": {"stacking": "cubic", "neighbours_ang": "12 Pt at 2.787", "bader_charge_e": 0.0}, "neighbours_ang": "6 Pt at 2.733, 6 Pt at 2.745", "move_off_the_site_ang": 0.0, "bader_charge_e": 1.06, "moment_muB": 3.51, "segregation_on_the_coarser_mesh_eV": -0.005}}, {"height_ang": -12.56, "role": "the reference", "stands_at_eV": 0.0, "r2SCAN": {"without_the_guest": {"stacking": "cubic", "neighbours_ang": "12 Pt at 2.787", "bader_charge_e": 0.0}, "neighbours_ang": "6 Pt at 2.734, 6 Pt at 2.745", "move_off_the_site_ang": 0.0, "bader_charge_e": 1.06, "moment_muB": 3.51}}], "change_in_the_fault's_energy_for_each_percent_of_those_sites_mJ_per_m2": {"about": "It's an estimate for dilute guests spread at random, with no segregation. One part sums the energies on the 6 atomic planes of Pt nearest the fault, and is uncertain by about 0.7, from the reference alone. The other is from the fault's own stress, as each per cent changes the lattice by −0.048%, taken as alike along all axes.", "r2SCAN": -3.5, "its_parts": {"from_the_sites": -1.6, "from_the_lattice": -1.9}}, "relaxation_volume_at_the_reference_from_the_cell's_pressure_r2SCAN_ang3": -2.2, "clean_fault_r2SCAN": {"energy_mJ_per_m2": 336, "expansion_along_the_normal_ang": 0.08, "volume_for_each_site_ang3": 15.36}, "perfect_crystal_r2SCAN": {"space_group": "Fm-3m (225)", "unstrained_cell_to_which_the_indices_refer": {"a_ang": 3.942, "b_ang": 3.942, "c_ang": 3.942, "alpha": 90.0, "beta": 90.0, "gamma": 90.0}, "bulk_modulus_at_fixed_shape_and_sites_GPa": 271}, "structures_r2SCAN": {"about": "The atoms are those nearest the guest, in Å from it, with z along the fault's normal.", "cell_ang": [[8.361, -4.827, 0.0], [0.0, 9.655, 0.0], [0.0, 0.0, 25.116]], "at_a_height_of_-1.17_ang": ["Fe 0.000 0.000 0.000", "Pt 1.364 2.382 -0.026", "Pt 2.745 -0.009 -0.026", "Pt -1.381 -2.373 -0.026", "Pt 1.381 -2.373 -0.026", "Pt -2.745 -0.009 -0.026", "Pt -1.364 2.382 -0.026", "Pt 1.369 0.791 -2.261", "Pt 0.000 -1.581 -2.261", "Pt -1.369 0.791 -2.261", "Pt 1.388 0.802 2.250", "Pt 0.000 -1.603 2.250", "Pt -1.388 0.802 2.250", "Pt -2.799 -1.616 2.295", "Pt 2.799 -1.616 2.295", "Pt 0.000 3.232 2.295", "Pt -2.809 -1.622 -2.321", "Pt 2.809 -1.622 -2.321", "Pt 0.000 3.244 -2.321", "Pt 0.000 0.000 4.565", "Pt 4.170 2.408 -0.035", "Pt 0.000 -4.815 -0.035", "Pt -4.170 2.408 -0.035", "Pt -1.393 -0.804 -4.553", "Pt 0.000 1.609 -4.553", "Pt 2.778 3.218 2.289", "Pt 1.393 -0.804 -4.553", "Pt 4.176 0.797 2.289", "Pt -1.398 -4.015 2.289", "Pt 1.398 -4.015 2.289"], "at_the_reference": ["Fe 0.000 0.000 0.000", "Pt 1.370 0.791 -2.230", "Pt -1.370 -0.791 2.230", "Pt 1.370 -0.791 2.230", "Pt 0.000 -1.582 -2.230", "Pt 0.000 1.582 2.230", "Pt -1.370 0.791 -2.230", "Pt 1.373 2.377 0.000", "Pt 2.745 0.000 0.000", "Pt -1.373 -2.377 0.000", "Pt 1.373 -2.377 0.000", "Pt -2.745 0.000 0.000", "Pt -1.373 2.377 0.000", "Pt 2.807 1.621 2.273", "Pt -2.807 -1.621 -2.273", "Pt 0.000 -3.241 2.273", "Pt 2.807 -1.621 -2.273", "Pt -2.807 1.621 2.273", "Pt 0.000 3.241 -2.273", "Pt 1.394 0.805 4.523", "Pt -1.394 -0.805 -4.523", "Pt 0.000 -1.610 4.523", "Pt 1.394 -0.805 -4.523", "Pt -1.394 0.805 4.523", "Pt 0.000 1.610 -4.523", "Pt -4.163 -0.789 2.267", "Pt 2.765 3.211 -2.267", "Pt -2.765 -3.211 2.267", "Pt 4.163 0.789 -2.267", "Pt -1.398 -4.000 -2.267"]}, "notes_on_the_results": {"doubts": ["r²SCAN magnetised the whole cell, though the host isn't a magnet."]}, "run_times": ["r²SCAN relaxation of the perfect crystal, in the DFT code (1 atoms): 16 s on 8 vCPUs (AMD EPYC).", "r²SCAN relaxation of a fault, with single points of it and of the perfect crystal, in the DFT code (11 atoms): 445 s on 16 vCPUs (AMD EPYC).", "a search of a guest's sites and forms on the learned potential PET-MAD (132 atoms): 42 s on 16 vCPUs (Intel Xeon).", "r²SCAN runs of the wide cell without a guest, in the DFT code, 2 runs (132 atoms): 121 to 540 s each on 16 vCPUs (AMD EPYC, AMD EPYC 9755).", "r²SCAN relaxation and single point of a guest at one site, in the DFT code, 5 runs (132 atoms): 1,804 to 4,329 s each on 16 vCPUs (AMD EPYC, AMD EPYC 9755, Intel Xeon).", "PBEsol search for the perfect crystal's volume, in the DFT code (1 atoms): 5 s on 8 vCPUs (AMD EPYC).", "PBEsol single points on r²SCAN's structures, in the DFT code, 3 runs (132 atoms): 384 to 898 s each on 16 vCPUs (AMD EPYC, Intel Xeon 6975P-C).", "RPBE search for the perfect crystal's volume, in the DFT code (1 atoms): 5 s on 8 vCPUs (AMD EPYC).", "RPBE single points on r²SCAN's structures, in the DFT code, 3 runs (132 atoms): 972 to 1,380 s each on 16 vCPUs (AMD EPYC 9755, Intel Xeon, Intel Xeon 6975P-C)."]}